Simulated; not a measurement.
{"material": "amorphous SiO₂/largely crystalline HfO₂ with an oxide layer of 50% In and 50% Na", "family": "dipole layers between amorphous silica and largely crystalline hafnia", "design": {"dopant": "Na", "codopant": "In", "share": 50}, "added_cations_1e14_per_cm2": {"In": 3.63, "Na": 3.63}, "method": "Learned potentials made this structure. NEP89 quenched the two films, and PET-MAD relaxed them, and then, with every mass set to 25 u, melted the middle of the stack at 5000 K, held it at 3200 K for 4.5 ps, cooled it to 1400 K in 9 ps and then to 100 K, and relaxed it. r²SCAN at 500 eV (PAW, Γ point, dipole correction) then relaxed it for up to 12 steps, towards 0.12 eV/Å. Atoms tagged 0 stayed where the potentials put them, and those tagged 2 moved as one body. The undoped stacks' and crystalline oxides' values were calculated beforehand in the DFT code, with the same PAW files. A threshold shift is the vacuum step of a blank, which is the same stack with a layer of HfO₂, less this stack's.", "check_against_measurements": "This method missed its check: for six elements, differences between mean shifts were 0.32 V off, where 0.25 was allowed and predicting no change gives 0.44. That supports a large change's direction, and not its size. The other quantities are unchecked. No measured shift was compared for In. No measured shift was compared for Na.", "limits": "There is no silicon channel, gate metal or fixed charge, and the layer was put at the interface by hand. The potentials have no explicit long-range electrostatics. PET-MAD's energies favour large dipoles more than r²SCAN's do, so it probably exaggerates differences between layers. The slab's free faces can set its gap. The melt's height is fixed by an assumed volume for each oxide, which the added thickness mostly repeats.", "note": "This is one small glass. Its step scatters from glass to glass by 0.6 to 1.2 V, depending on the layer, so only the mean of many is a prediction. A state's shares are as the DFT code divides it among the atoms, and another division would give other shares.", "zero_of_the_shifts": "The blank only adds HfO₂ to HfO₂, which should shift nothing, yet its vacuum step lies 0.26 ± 0.05 V from that of the stack with no layer, for an unknown cause. So the zero of these shifts is unsure by about that much, and those from the blank were mostly more negative than the measured ones.", "threshold_shift_of_all_cells_V": {"mean": -0.918, "standard_error": 0.085, "cells": 128, "mean_from_the_stack_with_no_layer": -0.653}, "r2SCAN": {"vacuum_step_hafnia_less_silica_eV": -0.938, "slab_gap_eV": 3.202, "highest_filled_state_shares": {"O": 0.94, "Si": 0.0, "Hf": 0.05, "Na": 0.0, "In": 0.0}, "lowest_empty_state_shares": {"O": 0.52, "Si": 0.01, "Hf": 0.13, "Na": 0.04, "In": 0.3}, "threshold_shift_V": -0.431, "largest_force_left_eV_per_angstrom": 0.074, "dopants": {"In": {"effective_coordination_number": 4.37, "oxygen_bond_angstrom": 2.114, "share_of_its_oxygens_on_Si": 0.4, "share_of_its_oxygens_on_Hf": 0.53}, "Na": {"effective_coordination_number": 3.96, "oxygen_bond_angstrom": 2.385, "share_of_its_oxygens_on_Si": 0.6, "share_of_its_oxygens_on_Hf": 0.4}}, "Si_O_Si_bridges": 42, "oxygens_on_one_Si": 12, "O_O_bonds": 0}, "structure_from_the_learned_potentials": {"cell_angstrom": [10.5, 10.5, 29.0], "elements": "O O Si O O O O Si Si O O Si O O O Si O O Si Si Si O O Si O O O Si O O Si Si O O O O O Si Si O O O Si Si O O Si O O Si O O O O O O O O O Si O Si Si O O O O Si Si O O Si Hf O O O Hf Hf O O O Hf O Hf O Hf Hf O O Hf Hf O O O O Hf O O O O Hf Hf O Hf Hf O O O O O O O O O Hf Hf Hf Hf O O O O O Hf O O Hf O O O O Hf O O O Hf Hf O O O Hf O O O Na O Na In O O Na O In O In O O O Na In", "tags": "1000101110101100011011011111001100111011010100010001010111100101000010001122121211112122222221222112121221121122111212221221111111121222112212211111111111111111", "positions_angstrom": [[7.622, 1.885, 10.516], [0.514, 7.755, 8.261], [7.578, 5.099, 6.299], [5.448, 2.96, 7.654], [9.954, 8.612, 11.936], [6.96, 9.418, 6.082], [9.657, 6.028, 12.575], [6.956, 4.856, 12.576], [3.597, 10.484, 9.634], [1.35, 4.02, 5.715], [1.835, 0.614, 13.299], [0.034, 3.964, 6.699], [9.26, 0.48, 12.616], [4.398, 0.37, 13.732], [3.249, 5.728, 5.945], [6.077, 6.374, 8.553], [7.47, 6.648, 5.726], [9.811, 6.172, 9.946], [8.64, 9.588, 12.099], [3.808, 7.034, 6.709], [4.136, 3.854, 11.602], [5.476, 4.268, 12.37], [5.039, 7.69, 5.88], [6.569, 4.491, 16.764], [10.124, 3.78, 11.226], [7.769, 8.862, 13.292], [7.974, 9.785, 10.607], [5.05, 8.053, 10.647], [6.71, 7.757, 7.986], [0.316, 5.029, 7.891], [7.875, 0.614, 9.596], [3.303, 0.94, 12.676], [4.504, 6.445, 8.083], [2.979, 3.756, 7.786], [0.209, 7.72, 14.399], [3.136, 0.162, 11.202], [7.768, 4.97, 11.17], [4.164, 3.02, 8.61], [9.389, 5.203, 11.175], [5.176, 5.214, 16.343], [4.05, 3.232, 5.462], [1.901, 6.001, 9.739], [5.555, 2.891, 6.047], [0.011, 7.365, 12.871], [9.461, 0.794, 8.893], [3.743, 1.508, 9.019], [9.966, 0.881, 7.364], [4.828, 9.399, 9.728], [0.534, 10.145, 7.051], [2.902, 4.169, 6.195], [2.411, 9.718, 8.79], [5.954, 6.776, 10.126], [6.595, 4.036, 5.535], [3.573, 2.489, 12.256], [0.008, 2.388, 7.087], [5.597, 8.028, 14.716], [5.619, 8.435, 12.093], [3.048, 5.02, 11.874], [3.576, 7.5, 10.922], [0.559, 6.25, 8.902], [9.084, 4.483, 6.134], [6.447, 7.885, 13.367], [1.488, 8.949, 7.705], [4.436, 3.781, 10.009], [8.576, 0.774, 6.554], [6.12, 1.372, 5.872], [6.996, 5.216, 7.835], [7.029, 0.372, 6.808], [2.494, 6.365, 11.193], [2.605, 8.134, 6.819], [6.599, 0.377, 8.432], [6.583, 7.89, 6.362], [4.315, 0.356, 15.796], [2.93, 9.227, 19.79], [6.513, 5.602, 23.53], [1.594, 0.354, 21.724], [4.87, 4.095, 19.604], [2.705, 9.101, 22.005], [5.605, 7.701, 17.601], [9.371, 3.852, 21.525], [3.179, 2.095, 15.499], [4.341, 7.229, 16.087], [8.147, 2.112, 19.85], [3.316, 4.058, 16.115], [4.071, 2.104, 23.494], [4.189, 0.544, 19.484], [0.119, 0.351, 23.111], [4.124, 0.355, 21.53], [9.32, 2.104, 23.485], [2.708, 2.104, 22.014], [7.955, 5.601, 22.002], [9.318, 5.607, 23.481], [6.515, 9.097, 23.53], [2.915, 2.166, 19.93], [1.262, 2.102, 23.538], [5.37, 0.348, 23.114], [4.122, 3.851, 21.53], [3.28, 0.375, 17.694], [6.685, 4.066, 18.364], [6.841, 3.85, 21.723], [4.388, 7.576, 19.36], [5.368, 7.349, 23.108], [0.298, 9.059, 18.932], [5.369, 3.85, 23.115], [7.957, 2.101, 22.007], [8.29, 5.694, 19.896], [2.889, 5.272, 19.895], [1.592, 3.852, 21.724], [5.419, 5.933, 19.686], [6.511, 2.915, 16.159], [9.369, 7.351, 21.518], [6.841, 0.35, 21.72], [0.151, 5.268, 18.986], [8.55, 7.744, 17.659], [9.099, 3.894, 19.266], [0.116, 3.852, 23.113], [2.005, 9.299, 17.782], [2.705, 5.604, 22.008], [1.261, 5.604, 23.532], [9.373, 0.356, 21.523], [7.871, 5.2, 16.148], [4.119, 7.349, 21.524], [6.514, 2.098, 23.534], [7.097, 1.864, 17.914], [3.749, 3.726, 18.005], [0.841, 10.318, 16.439], [1.746, 3.853, 18.932], [5.497, 9.352, 19.499], [2.988, 5.901, 15.339], [7.78, 3.714, 13.424], [3.359, 9.098, 15.836], [0.116, 7.351, 23.105], [8.163, 8.858, 19.902], [1.588, 7.352, 21.713], [4.071, 9.1, 23.48], [7.955, 9.101, 22.0], [7.079, 9.057, 18.176], [8.321, 0.2, 17.923], [6.839, 7.351, 21.712], [1.263, 9.099, 23.53], [9.472, 7.298, 19.346], [9.32, 9.102, 23.475], [4.07, 5.604, 23.485], [1.51, 4.022, 16.895], [9.514, 8.96, 15.829], [1.502, 7.114, 12.222], [2.316, 8.73, 13.847], [8.695, 3.473, 15.387], [10.196, 2.626, 14.377], [6.843, 6.316, 13.252], [0.752, 10.484, 11.261], [0.248, 2.505, 19.343], [9.812, 0.538, 19.396], [8.866, 2.914, 17.451], [1.094, 1.367, 15.123], [5.564, 1.968, 19.278], [5.967, 0.224, 16.962], [3.0, 7.48, 17.798], [0.716, 5.979, 15.804], [8.881, 2.422, 12.116]]}, "structure_after_r2SCAN": {"cell_angstrom": [10.5, 10.5, 29.0], "elements": "O O Si O O O O Si Si O O Si O O O Si O O Si Si Si O O Si O O O Si O O Si Si O O O O O Si Si O O O Si Si O O Si O O Si O O O O O O O O O Si O Si Si O O O O Si Si O O Si Hf O O O Hf Hf O O O Hf O Hf O Hf Hf O O Hf Hf O O O O Hf O O O O Hf Hf O Hf Hf O O O O O O O O O Hf Hf Hf Hf O O O O O Hf O O Hf O O O O Hf O O O Hf Hf O O O Hf O O O Na O Na In O O Na O In O In O O O Na In", "tags": "1000101110101100011011011111001100111011010100010001010111100101000010001122121211112122222221222112121221121122111212221221111111121222112212211111111111111111", "positions_angstrom": [[7.611, 1.9, 10.509], [0.514, 7.755, 8.261], [7.578, 5.099, 6.299], [5.448, 2.96, 7.654], [9.912, 8.569, 11.771], [6.96, 9.418, 6.082], [9.623, 5.991, 12.514], [6.886, 4.977, 12.426], [3.619, 10.474, 9.584], [1.35, 4.02, 5.715], [1.832, 0.745, 13.144], [0.034, 3.964, 6.699], [9.355, 0.477, 12.476], [4.462, 0.683, 13.554], [3.249, 5.728, 5.945], [6.077, 6.374, 8.553], [7.47, 6.648, 5.726], [9.797, 6.2, 9.909], [8.669, 9.608, 11.99], [3.808, 7.034, 6.709], [4.095, 3.952, 11.506], [5.415, 4.346, 12.306], [5.039, 7.69, 5.88], [6.426, 4.954, 16.411], [10.051, 3.775, 11.098], [7.797, 8.957, 13.222], [7.951, 9.79, 10.534], [5.041, 8.093, 10.578], [6.71, 7.757, 7.986], [0.316, 5.029, 7.891], [7.868, 0.638, 9.58], [3.295, 1.053, 12.51], [4.504, 6.445, 8.083], [2.979, 3.756, 7.786], [0.018, 7.83, 14.287], [3.181, 0.128, 11.144], [7.71, 5.047, 11.026], [4.164, 3.02, 8.61], [9.339, 5.201, 11.092], [5.038, 5.678, 15.986], [4.05, 3.232, 5.462], [1.912, 6.05, 9.728], [5.555, 2.891, 6.047], [-0.07, 7.366, 12.783], [9.461, 0.794, 8.893], [3.743, 1.508, 9.019], [9.966, 0.881, 7.364], [4.822, 9.373, 9.58], [0.534, 10.145, 7.051], [2.902, 4.169, 6.195], [2.411, 9.718, 8.79], [5.917, 6.778, 10.118], [6.595, 4.036, 5.535], [3.456, 2.573, 11.995], [0.008, 2.388, 7.087], [5.561, 8.271, 14.529], [5.676, 8.62, 11.938], [3.015, 5.096, 11.861], [3.574, 7.571, 10.952], [0.559, 6.25, 8.902], [9.084, 4.483, 6.134], [6.441, 8.031, 13.228], [1.488, 8.949, 7.705], [4.456, 3.886, 9.932], [8.576, 0.774, 6.554], [6.12, 1.372, 5.872], [6.996, 5.216, 7.835], [7.029, 0.372, 6.808], [2.472, 6.448, 11.188], [2.605, 8.134, 6.819], [6.599, 0.377, 8.432], [6.583, 7.89, 6.362], [4.197, 0.822, 15.55], [2.743, 9.785, 19.482], [6.32, 6.186, 23.196], [1.401, 0.938, 21.39], [4.695, 4.621, 19.276], [2.512, 9.685, 21.672], [5.427, 8.179, 17.358], [9.178, 4.437, 21.191], [3.042, 2.539, 15.149], [4.194, 7.662, 15.842], [7.96, 2.704, 19.53], [3.145, 4.531, 15.759], [3.878, 2.688, 23.16], [4.008, 1.081, 19.159], [-0.075, 0.935, 22.777], [3.931, 0.939, 21.196], [9.126, 2.688, 23.151], [2.515, 2.688, 21.681], [7.762, 6.186, 21.668], [9.125, 6.191, 23.147], [6.321, 9.681, 23.196], [2.755, 2.752, 19.585], [1.069, 2.686, 23.204], [5.176, 0.933, 22.781], [3.928, 4.435, 21.197], [3.064, 0.895, 17.381], [6.544, 4.611, 18.037], [6.647, 4.434, 21.389], [4.208, 8.085, 19.074], [5.175, 7.933, 22.774], [0.126, 9.602, 18.657], [5.176, 4.434, 22.782], [7.764, 2.685, 21.674], [8.127, 6.268, 19.567], [2.688, 5.836, 19.559], [1.398, 4.436, 21.391], [5.243, 6.451, 19.42], [6.313, 3.37, 15.883], [9.175, 7.935, 21.185], [6.648, 0.935, 21.387], [-0.032, 5.82, 18.525], [8.368, 8.3, 17.322], [8.912, 4.478, 18.937], [-0.077, 4.436, 22.78], [1.835, 9.771, 17.507], [2.512, 6.188, 21.674], [1.068, 6.189, 23.198], [9.18, 0.94, 21.189], [7.747, 5.639, 15.798], [3.926, 7.934, 21.19], [6.32, 2.682, 23.2], [6.936, 2.388, 17.618], [3.568, 4.324, 17.659], [0.679, 10.614, 16.073], [1.58, 4.384, 18.59], [5.3, 9.898, 19.189], [2.782, 6.396, 15.109], [7.705, 3.854, 13.283], [3.296, 9.55, 15.576], [-0.077, 7.936, 22.772], [7.96, 9.403, 19.574], [1.395, 7.936, 21.38], [3.878, 9.684, 23.146], [7.762, 9.685, 21.666], [6.886, 9.591, 17.859], [8.161, 0.738, 17.65], [6.646, 7.935, 21.379], [1.07, 9.683, 23.196], [9.275, 7.886, 19.018], [9.127, 9.687, 23.142], [3.876, 6.189, 23.152], [1.334, 4.394, 16.539], [9.27, 9.349, 15.375], [1.45, 7.161, 12.196], [1.971, 8.964, 13.835], [8.714, 3.948, 15.137], [10.009, 2.781, 14.113], [6.766, 6.453, 13.066], [0.758, 10.54, 11.086], [0.077, 3.075, 19.058], [9.656, 1.116, 19.081], [8.727, 3.412, 17.148], [1.041, 1.696, 14.837], [5.374, 2.511, 18.941], [5.83, 0.697, 16.7], [2.794, 7.953, 17.538], [0.549, 6.498, 16.031], [8.866, 2.448, 12.123]]}, "run_times": ["melt and quench of 2 cells with the learned potential PET-MAD, 64 runs (160 atoms): 1,886 to 6,805 s each on 4 vCPUs (AMD EPYC, Intel Xeon).", "r²SCAN relaxation, 128 runs (160 atoms): 115 to 591 s each on 16 vCPUs (AMD EPYC, Intel Xeon).", "HSE06 single point, 4 runs (160 atoms): 429 to 851 s each on 16 vCPUs (AMD EPYC, Intel Xeon)."]}